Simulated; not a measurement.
{"formula": "MgIrO4", "space_group": "P2_1/c", "property": "magnetic ground state among collinear orders", "method": {"name": "r²SCAN", "program": "The DFT code, and the DFT code for spin–orbit coupling, in r²SCAN's locally collinear form", "known_error": "On oxides and halides that come out as metals without a U in our tests, it told rightly whether a magnet has a net moment or is an antiferromagnet in 25 of 44, and gave moments to 32 of 38 that have no magnetic order. Its competing phases and elements may have used one too. Put on one zero, their energies agreed within 0.13 meV per atom in nine of ten, but about one magnetic run in fifty ended in another state."}, "notes": ["The moments are spins alone, and a site's is that within a sphere whose radius is about 0.4 of its atom's shortest bond. That holds only a third to three quarters of a 4d or 5d ion's spin.", "A label such as O1 counts that element's sites, in the structure's order.", "The values with spin–orbit coupling rest on a further run, with no atom moved and the spins started along c. All the others leave it out.", "Without a U, r²SCAN can turn an insulating oxide or halide with moments into a metal.", "The magnetic orders were compared without spin–orbit coupling, which is strong on Ir, and can change which is lowest.", "r²SCAN can give a metal moments that are too large, or that the real one lacks, and can choose the wrong order."], "caution": "Some of these results are doubtful; see the notes after them.", "structure": {"cell": {"a": 5.598, "b": 4.62, "c": 5.443, "beta": 112.76}, "sites": [["Mg", "2a", 0, 0, 0], ["Ir", "2d", 0.5, 0, 0.5], ["O", "4e", 0.1793, 0.1867, 0.3731], ["O", "4e", 0.3561, 0.7096, 0.664]], "relaxed_in": "r²SCAN", "starting_structure": "a calculated one from the Open Quantum Materials Database"}, "values": {"magnetic_order": "antiferromagnetic", "kind_of_order_is_decided_in_this_method": true, "net_moment_μB_per_formula_unit": 0.0, "site_moments_μB": {"Ir": [0.76, -0.76], "O1": [0.34, -0.34], "O2": [0.09, -0.09]}, "with_spin_orbit": {"sizes_of_spin_moments_μB": {"Ir": 0.66, "O": {"from": 0.09, "to": 0.31}}}, "without_it_on_the_same_k_points": {"sizes_of_spin_moments_μB": {"Ir": 0.77, "O": {"from": 0.09, "to": 0.34}}}, "list_of_orders": [{"order": "the ground state's order (spins opposed in all of the Ir–Ir pairs at 3.57 Å, none at 4.59 Å and all at 5.60 Å)", "energy_meV_per_magnetic_atom": -66}, {"order": "spins opposed in all of the Ir–Ir pairs at 3.57 Å, none at 4.59 Å and none at 5.60 Å", "energy_meV_per_magnetic_atom": -61}, {"order": "spins opposed in half of the Ir–Ir pairs at 3.57 Å, all at 4.59 Å and all at 5.60 Å", "energy_meV_per_magnetic_atom": -56}, {"order": "spins opposed in half of the Ir–Ir pairs at 3.57 Å, all at 4.59 Å and none at 5.60 Å", "energy_meV_per_magnetic_atom": -50}, {"order": "parallel spins (0.5 μB on Ir)", "energy_meV_per_magnetic_atom": 0}]}, "ground_state": {"method": "r²SCAN", "program": "The DFT code, and the DFT code for spin–orbit coupling, in r²SCAN's locally collinear form", "energy_above_hull_meV_per_atom": 53}, "notes_on_the_results": {"notes": ["By their coarse meshes of k-points, the list's energies can be several meV off.", "Spins are opposed in all of the Ir–Ir pairs at 3.57 Å and in none at 4.62 Å. The spins form alternating (1 0 −2) layers, 2.7 Å apart.", "This is the lowest state found from 11 collinear starts. The list's distances and energies, per Ir, are from rougher runs with fewer k-points, on the structure relaxed from parallel spins. With the two compared states relaxed and with the full k-points, this state lies 73 meV per Ir below parallel spins. The list leaves out further states, from −39 up.", "The spins' common axis was held where it started, and another may be lower in energy.", "With spin–orbit coupling, Ir's spin density can point many ways within each atom, and r²SCAN has no unique form for that. The run with it takes the locally collinear form, which follows the spin's direction at each point. The gap and Ir's spin can depend strongly on that choice, and on the code. The projected form, which is the DFT code's default and takes only the spin along one axis, tends to give narrower gaps, and the multicollinear form wider ones. None is known to be the most accurate.", "The integral of the spin density's size, whatever its direction, is 1.96 μB per formula unit with the coupling and 2.21 without it."]}}